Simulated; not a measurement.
{"formula": "YSbF8", "space_group": "P2_1/m", "property": "band gap under pressure", "method": {"name": "r²SCAN, from cells of slightly less and more volume with the shape and atoms relaxed, at 0 K", "program": "dft", "known_error": "In our tests of r²SCAN on nine mostly stiff crystals without moments, the gap's dE/d ln V was on average 1.0 eV from the measured one and its dE/dP 7 meV per GPa, though a soft crystal's error per GPa can be many times that."}, "notes": ["The slopes leave out spin–orbit coupling, which can change them.", "The remaining notes are on the crystal's structure and ground state.", "The gap of a halide in r²SCAN is typically 25 to 35% too narrow, by our tests."], "caution": "Some of these results are doubtful; see the notes after them.", "values": {"gap_slope_with_pressure_meV_per_GPa": 13.5, "gap_slope_with_log_volume_eV": -0.6, "least_direct_gap_slope_with_log_volume_eV": -0.6, "hydrostatic_bulk_modulus_GPa": 44.2}, "structure": {"cell": {"a": 6.247, "b": 6.484, "c": 6.937, "beta": 105.78}, "sites": [["Y", "2e", 0.0824, 0.25, 0.4239], ["Sb", "2e", 0.698, 0.25, 0.8095], ["F", "2e", 0.459, 0.25, 0.9197], ["F", "2e", 0.4968, 0.25, 0.5494], ["F", "2e", 0.887, 0.25, 0.0783], ["F", "2e", 0.9689, 0.25, 0.733], ["F", "4f", 0.1949, 0.5294, 0.5999], ["F", "4f", 0.2749, 0.0414, 0.2087]], "relaxed_in": "r²SCAN", "starting_structure": "a guess, made by putting other elements into another crystal's structure, and relaxing or resizing it with learned potentials"}, "ground_state": {"method": "r²SCAN", "program": "dft", "energy_above_hull_meV_per_atom": 0, "band_gap_eV": 4.77, "band_gap_with_spin_orbit_eV": 4.78, "magnetic_order": "none"}, "notes_on_the_results": {"notes": ["With 2% less and more volume (steps of 0.02 in ln V), and the shape and atoms relaxed, the pressure changes by +0.95 and −0.81 GPa, which is a bulk modulus of 44.2 GPa. Each 1% of volume changes a by 0.57%, b by 0.20% and c by 0.28%, and the angles too.", "The r²SCAN gap changes by +15 meV when squeezed and by −9 meV when stretched, so dE/d ln V is −0.60 eV and dE/dP is 13.5 meV per GPa. The two sides differ, so that slope is rough.", "The gap stays direct, so the least direct gap has nearly the same slope.", "A slope of under 1 eV in the volume is within the method's error, so even its sign is unsure."]}, "run_times": {"this_property": ["r²SCAN relaxation in a fixed cell, 9 runs (20 atoms, 150 k-points): from 14 s (3 steps) to 21 s (4 steps) on 16 vCPUs (AMD EPYC), summing to 2.7 min.", "r²SCAN single point with band energies, 3 runs (20 atoms, 36 k-points, bands at 59 k-points): 8 to 12 s each on 16 vCPUs (AMD EPYC), summing to 30 s.", "Together these used 51 vCPU-minutes."]}}